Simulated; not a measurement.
{"series": "Ions by the loss of F from CF2IX, in the gas", "what_changes": "the ligand X", "about": "These values are gathered from the members' own records, and the series may have further members that aren't given here. A pair of members is compared in the methods that have both. The methods disagree on it if two put it in opposite orders, each by more than any stated margin, and it's otherwise too close to tell if one is within that margin. Signs are counted likewise. A percentage is null where the mean size is within the margin. Agreement between methods doesn't show that they're right.", "quantities": [{"quantity": "the threshold at 0 K of dissociative attachment, with the electron on what is lost, in eV", "methods_and_checks": ["A threshold is the least energy that an electron has to bring for the parts at rest, with no barrier or resonance calculated, and a negative one means that the step gives out energy. Single points in PySCF, in a triple-zeta basis with diffuse functions (quadruple zeta for CCSD(T)), on ωB97X-D3(BJ) structures, with a shared spin–orbit shift and, unless the value is vertical, zero-point energy. A member may never have been made. Each ion has the lowest form that any start reached. Other isomers weren't searched for, and may lie lower. Thresholds of attachment aren't checked against measurements."], "members": [{"member": "e⁻ + CHF2I → CHFI + F⁻ (X = H)", "ωB97M-V": 1.66, "PBE0-D3(BJ)": 1.62, "r²SCAN-D4": 1.55, "B2GP-PLYP-D3(BJ)": 1.51, "CCSD(T)": 1.59}, {"member": "e⁻ + CF2ClI → CFClI + F⁻ (X = Cl)", "ωB97M-V": 1.52, "PBE0-D3(BJ)": 1.43, "r²SCAN-D4": 1.38, "B2GP-PLYP-D3(BJ)": 1.34, "CCSD(T)": 1.45}, {"member": "e⁻ + CF2BrI → CFBrI + F⁻ (X = Br)", "ωB97M-V": 1.5, "PBE0-D3(BJ)": 1.41, "r²SCAN-D4": 1.36, "B2GP-PLYP-D3(BJ)": 1.32, "CCSD(T)": 1.41}], "agreement": {"margin": 0.05, "all methods": {"on_each_member's_sign": {"agree": 3, "disagree": 0}, "on_each_pair's_order": {"agree": 2, "disagree": 0, "too_close_to_tell": 1}}, "PBE0-D3(BJ) against ωB97M-V": {"on_each_member's_sign": {"agree": 3, "disagree": 0}, "on_each_pair's_order": {"agree": 2, "disagree": 0, "too_close_to_tell": 1}, "mean_difference": -0.0733, "mean_absolute_difference_as_percent_of_the_mean_size": 4.7, "mean_absolute_difference_in_changes_between_members_as_percent_of_their_mean_size": 31.3}, "r²SCAN-D4 against ωB97M-V": {"on_each_member's_sign": {"agree": 3, "disagree": 0}, "on_each_pair's_order": {"agree": 2, "disagree": 0, "too_close_to_tell": 1}, "mean_difference": -0.13, "mean_absolute_difference_as_percent_of_the_mean_size": 8.3, "mean_absolute_difference_in_changes_between_members_as_percent_of_their_mean_size": 18.8}, "B2GP-PLYP-D3(BJ) against ωB97M-V": {"on_each_member's_sign": {"agree": 3, "disagree": 0}, "on_each_pair's_order": {"agree": 2, "disagree": 0, "too_close_to_tell": 1}, "mean_difference": -0.17, "mean_absolute_difference_as_percent_of_the_mean_size": 10.9, "mean_absolute_difference_in_changes_between_members_as_percent_of_their_mean_size": 18.8}, "CCSD(T) against ωB97M-V": {"on_each_member's_sign": {"agree": 3, "disagree": 0}, "on_each_pair's_order": {"agree": 2, "disagree": 0, "too_close_to_tell": 1}, "mean_difference": -0.0767, "mean_absolute_difference_as_percent_of_the_mean_size": 4.9, "mean_absolute_difference_in_changes_between_members_as_percent_of_their_mean_size": 12.5}}}, {"quantity": "the threshold at 0 K of dissociative ionisation, in eV", "methods_and_checks": ["A threshold is the least energy that an electron has to bring for the parts at rest, with no barrier or resonance calculated, and a negative one means that the step gives out energy. Single points in PySCF, in a triple-zeta basis with diffuse functions (quadruple zeta for CCSD(T)), on ωB97X-D3(BJ) structures, with a shared spin–orbit shift and, unless the value is vertical, zero-point energy. A member may never have been made. Each ion has the lowest form that any start reached. Other isomers weren't searched for, and may lie lower. The check that follows covers only the members that are marked as within it. On 16 measured thresholds of dissociative ionisation (of halomethanes, three hydrides and three carbonyls), ωB97M-V is off by a mean of 0.25 eV (2.1%), which passes the limit of 3% that was set beforehand, as do its trends."], "members": [{"member": "e⁻ + CHF2I → CHFI⁺ + F + 2 e⁻ (X = H)", "note": "It's within the check.", "ωB97M-V": 13.06, "PBE0-D3(BJ)": 13.01, "r²SCAN-D4": 13.02, "B2GP-PLYP-D3(BJ)": 12.93, "CCSD(T)": 13.0}, {"member": "e⁻ + CF2ClI → CFClI⁺ + F + 2 e⁻ (X = Cl)", "note": "It's within the check.", "ωB97M-V": 12.69, "PBE0-D3(BJ)": 12.58, "r²SCAN-D4": 12.59, "B2GP-PLYP-D3(BJ)": 12.55, "CCSD(T)": 12.67}, {"member": "e⁻ + CF2BrI → CFBrI⁺ + F + 2 e⁻ (X = Br)", "note": "It's within the check.", "ωB97M-V": 12.62, "PBE0-D3(BJ)": 12.49, "r²SCAN-D4": 12.49, "B2GP-PLYP-D3(BJ)": 12.44, "CCSD(T)": 12.57}], "agreement": {"margin": 0.05, "all methods": {"on_each_member's_sign": {"agree": 3, "disagree": 0}, "on_each_pair's_order": {"agree": 3, "disagree": 0}}, "PBE0-D3(BJ) against ωB97M-V": {"on_each_member's_sign": {"agree": 3, "disagree": 0}, "on_each_pair's_order": {"agree": 3, "disagree": 0}, "mean_difference": -0.0967, "mean_absolute_difference_as_percent_of_the_mean_size": 0.8, "mean_absolute_difference_in_changes_between_members_as_percent_of_their_mean_size": 18.2}, "r²SCAN-D4 against ωB97M-V": {"on_each_member's_sign": {"agree": 3, "disagree": 0}, "on_each_pair's_order": {"agree": 3, "disagree": 0}, "mean_difference": -0.09, "mean_absolute_difference_as_percent_of_the_mean_size": 0.7, "mean_absolute_difference_in_changes_between_members_as_percent_of_their_mean_size": 20.5}, "B2GP-PLYP-D3(BJ) against ωB97M-V": {"on_each_member's_sign": {"agree": 3, "disagree": 0}, "on_each_pair's_order": {"agree": 3, "disagree": 0}, "mean_difference": -0.15, "mean_absolute_difference_as_percent_of_the_mean_size": 1.2, "mean_absolute_difference_in_changes_between_members_as_percent_of_their_mean_size": 11.4}, "CCSD(T) against ωB97M-V": {"on_each_member's_sign": {"agree": 3, "disagree": 0}, "on_each_pair's_order": {"agree": 3, "disagree": 0}, "mean_difference": -0.0433, "mean_absolute_difference_as_percent_of_the_mean_size": 0.3, "mean_absolute_difference_in_changes_between_members_as_percent_of_their_mean_size": 9.1}}}, {"quantity": "the threshold at 0 K of dissociative attachment, with the electron on what remains, in eV", "methods_and_checks": ["A threshold is the least energy that an electron has to bring for the parts at rest, with no barrier or resonance calculated, and a negative one means that the step gives out energy. Single points in PySCF, in a triple-zeta basis with diffuse functions (quadruple zeta for CCSD(T)), on ωB97X-D3(BJ) structures, with a shared spin–orbit shift and, unless the value is vertical, zero-point energy. A member may never have been made. Each ion has the lowest form that any start reached. Other isomers weren't searched for, and may lie lower. Thresholds of attachment aren't checked against measurements."], "members": [{"member": "e⁻ + CHF2I → CHFI⁻ + F (X = H)", "ωB97M-V": 3.41, "PBE0-D3(BJ)": 3.45, "r²SCAN-D4": 3.42, "B2GP-PLYP-D3(BJ)": 3.4, "CCSD(T)": 3.36}, {"member": "e⁻ + CF2ClI → CFClI⁻ + F (X = Cl)", "ωB97M-V": 2.55, "PBE0-D3(BJ)": 2.51, "r²SCAN-D4": 2.41, "B2GP-PLYP-D3(BJ)": 2.47, "CCSD(T)": 2.46}, {"member": "e⁻ + CF2BrI → CFBrI⁻ + F (X = Br)", "ωB97M-V": 2.43, "PBE0-D3(BJ)": 2.36, "r²SCAN-D4": 2.26, "B2GP-PLYP-D3(BJ)": 2.33, "CCSD(T)": 2.31}], "agreement": {"margin": 0.05, "all methods": {"on_each_member's_sign": {"agree": 3, "disagree": 0}, "on_each_pair's_order": {"agree": 3, "disagree": 0}}, "PBE0-D3(BJ) against ωB97M-V": {"on_each_member's_sign": {"agree": 3, "disagree": 0}, "on_each_pair's_order": {"agree": 3, "disagree": 0}, "mean_difference": -0.0233, "mean_absolute_difference_as_percent_of_the_mean_size": 1.8, "mean_absolute_difference_in_changes_between_members_as_percent_of_their_mean_size": 11.2}, "r²SCAN-D4 against ωB97M-V": {"on_each_member's_sign": {"agree": 3, "disagree": 0}, "on_each_pair's_order": {"agree": 3, "disagree": 0}, "mean_difference": -0.1, "mean_absolute_difference_as_percent_of_the_mean_size": 3.8, "mean_absolute_difference_in_changes_between_members_as_percent_of_their_mean_size": 18.4}, "B2GP-PLYP-D3(BJ) against ωB97M-V": {"on_each_member's_sign": {"agree": 3, "disagree": 0}, "on_each_pair's_order": {"agree": 3, "disagree": 0}, "mean_difference": -0.0633, "mean_absolute_difference_as_percent_of_the_mean_size": 2.3, "mean_absolute_difference_in_changes_between_members_as_percent_of_their_mean_size": 9.2}, "CCSD(T) against ωB97M-V": {"on_each_member's_sign": {"agree": 3, "disagree": 0}, "on_each_pair's_order": {"agree": 3, "disagree": 0}, "mean_difference": -0.0867, "mean_absolute_difference_as_percent_of_the_mean_size": 3.1, "mean_absolute_difference_in_changes_between_members_as_percent_of_their_mean_size": 7.1}}}]}